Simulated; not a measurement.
{"formula": "Co2TiGe", "space_group": "Fm-3m", "property": "Raman spectrum", "method": {"name": "harmonic modes at Γ, from force constants by displacements in r²SCAN", "program": "The DFT code, with our own scripts for the modes and their symmetries", "known_error": "In our tests on 8 metals, half of 23 measured Raman lines were met within 2.1%, but three were 13 to 15% off."}, "notes": ["The lines' areas aren't calculated.", "Scattering by magnons is left out.", "The k-points can move a metal's low modes far: in our tests a denser mesh raised one by half in one metal, and made a large imaginary one real in another.", "The remaining notes are on the crystal's structure and ground state.", "r²SCAN can give a metal moments that are too large, or that the real one lacks, and can choose the wrong order."], "caution": "Some of these results are doubtful; see the notes after them.", "values": {"lines_allowed_by_symmetry": 1, "strongest_line_cm-1": 227, "strongest_line_percent_of_area": null, "strongest_line_efficiency_1e-9_per_cm_per_sr": null, "total_efficiency_1e-9_per_cm_per_sr": null, "lines": [{"frequency_cm-1": 227, "symmetry": "T2g", "kinetic_energy_and_motion": "Co 100%"}], "optical_modes_by_where_symmetry_allows_them": {"Raman": "T2g", "infrared": "2T1u"}}, "structure": {"cell": {"a": 5.804}, "sites": [["Co", "8c", 0.25, 0.25, 0.25], ["Ti", "4a", 0, 0, 0], ["Ge", "4b", 0.5, 0.5, 0.5]], "relaxed_in": "r²SCAN", "starting_structure": "a calculated one from the Materials Project"}, "ground_state": {"method": "r²SCAN", "program": "dft", "energy_above_hull_meV_per_atom": 0, "magnetic_order": "ferromagnetic"}, "notes_on_the_results": {"notes": ["In r²SCAN the crystal has no gap, so any laser would be in resonance.", "A separate calculation of its harmonic spectrum, by frozen waves, found no imaginary mode at its own wavevectors."]}, "run_times": {"this_property": ["r²SCAN finite-difference Γ-point phonons with their ground state (4 atoms, 16×16×16 k-mesh, spin-polarised): 88 s on 16 vCPUs (AMD EPYC)."]}}